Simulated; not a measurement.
{"material": "amorphous SiO₂/largely crystalline HfO₂ with an oxide layer of Ba, at 10.9×10¹⁴ cations/cm²", "family": "thinner and thicker dipole layers between amorphous silica and largely crystalline hafnia", "design": {"dopant": "Ba", "codopant": null, "share": 50, "cations": 12}, "added_cations_1e14_per_cm2": {"Ba": 10.88}, "method": "Learned potentials made this structure. NEP89 quenched the two films, and PET-MAD relaxed them, and then, with every mass set to 25 u, melted the middle of the stack at 5000 K, held it at 3200 K for 4.5 ps, cooled it to 1400 K in 9 ps and then to 100 K, and relaxed it. r²SCAN at 500 eV (PAW, Γ point, dipole correction) then relaxed it for up to 12 steps, towards 0.12 eV/Å. Atoms tagged 0 stayed where the potentials put them, and those tagged 2 moved as one body. The undoped stacks' and crystalline oxides' values were calculated beforehand in the DFT code, with the same PAW files. A threshold shift is the vacuum step of a blank, which is the same stack with a layer of HfO₂, less this stack's. The blank's layer has as many cations as this one. What HSE06 adds to the blank is taken from a blank with eight. No cell was tested for whether bonds still join the silica to the hafnia.", "check_against_measurements": "At this dose the method failed its check. With La, Al and Y, mean shifts from the blank were 0.37 V off, where predicting no shift gives 0.29, though the three came out in the measured order. From the stack with no layer, which wasn't the check's zero, they were 0.20 V off. The measured values were interpolated or scaled from other doses, and the other elements and quantities are unchecked at this one. No measured shift was compared for Ba.", "limits": "There is no silicon channel, gate metal or fixed charge, and the layer was put at the interface by hand. The potentials have no explicit long-range electrostatics. PET-MAD's energies favour large dipoles more than r²SCAN's do, so it probably exaggerates differences between layers. The slab's free faces can set its gap. The melt's height is fixed by an assumed volume for each oxide, which the added thickness mostly repeats.", "note": "This is one small glass. Its step scatters from glass to glass by 0.6 to 1.2 V, depending on the layer, so only the mean of many is a prediction. A state's shares are as the DFT code divides it among the atoms, and another division would give other shares.", "zero_of_the_shifts": "The blank only adds HfO₂ to HfO₂, which should shift nothing, yet its vacuum step lies 0.41 ± 0.05 V from that of the stack with no layer, for an unknown cause. So the zero of these shifts is unsure by about that much, and those from the blank were mostly more negative than the measured ones.", "threshold_shift_of_all_cells_V": {"mean": -1.905, "standard_error": 0.092, "cells": 128, "mean_from_the_stack_with_no_layer": -1.495}, "r2SCAN": {"vacuum_step_hafnia_less_silica_eV": 0.88, "slab_gap_eV": 3.162, "highest_filled_state_shares": {"O": 0.95, "Si": 0.0, "Hf": 0.04, "Ba": 0.01}, "lowest_empty_state_shares": {"O": 0.66, "Si": 0.21, "Hf": 0.0, "Ba": 0.12}, "threshold_shift_V": -2.796, "largest_force_left_eV_per_angstrom": 0.099, "dopants": {"Ba": {"effective_coordination_number": 5.82, "oxygen_bond_angstrom": 2.706, "share_of_its_oxygens_on_Si": 0.47, "share_of_its_oxygens_on_Hf": 0.53}}, "Si_O_Si_bridges": 42, "oxygens_on_one_Si": 12, "O_O_bonds": 0}, "structure_from_the_learned_potentials": {"cell_angstrom": [10.5, 10.5, 31.0], "elements": "O Si Si Si O O O Si O O O Si Si O Si O Si Si Si O Si O O Si O O O Si Si O O O O O Si O O Si O O Si O O O O Si O O Si O O O O Si O Si O O O Si Si O O Si O O O O O O O O O O O O O O O Hf O O O Hf O O O Hf O O Hf O Hf O O O O Hf O O O Hf O O Hf O O Hf Hf Hf O O O Hf O Hf O O O O O Hf Hf Hf Hf O O O Hf Hf O O Hf O O O Hf Hf Hf O Hf O O O Ba Ba O Ba O Ba O O O O O O O Ba Ba Ba Ba Ba Ba Ba O O Ba O", "tags": "001111000001101110010001101001100011101001111100110101001111100011011110122121111112121212212111211222211221211221212212121221111222122211212221111111111111111111111111", "positions_angstrom": [[3.377, 3.662, 5.75], [4.443, 4.417, 6.734], [7.206, 6.682, 8.853], [5.116, 3.21, 12.523], [5.289, 9.408, 17.287], [8.44, 7.672, 9.026], [4.053, 10.207, 8.198], [3.452, 9.07, 7.196], [10.32, 10.194, 5.563], [0.429, 7.787, 6.847], [9.6, 4.135, 7.061], [1.039, 10.206, 15.338], [4.743, 9.886, 9.762], [0.727, 4.237, 5.106], [2.989, 3.954, 14.607], [5.631, 1.681, 12.74], [9.478, 7.667, 10.287], [1.226, 7.245, 8.195], [0.24, 4.218, 8.18], [4.495, 6.53, 12.22], [5.361, 7.169, 6.678], [0.87, 9.965, 8.018], [9.397, 2.346, 5.073], [7.931, 10.229, 10.418], [0.764, 1.268, 9.94], [4.699, 8.564, 6.291], [7.844, 0.894, 11.557], [9.644, 3.925, 5.474], [10.428, 0.563, 8.693], [10.36, 9.358, 14.554], [8.976, 0.164, 9.261], [4.219, 6.012, 6.611], [7.773, 5.666, 7.706], [6.551, 6.678, 5.686], [0.971, 2.806, 10.442], [6.192, 4.256, 13.082], [10.311, 3.654, 9.622], [0.819, 9.331, 6.518], [3.706, 3.194, 13.361], [2.749, 7.837, 8.033], [1.814, 3.294, 5.953], [6.437, 9.976, 9.816], [2.413, 3.398, 10.166], [0.25, 0.589, 16.465], [9.252, 6.43, 11.231], [3.056, 6.371, 13.043], [6.019, 4.172, 6.341], [0.948, 5.666, 8.291], [7.08, 0.955, 13.052], [3.947, 0.252, 10.793], [9.992, 1.498, 7.44], [8.815, 8.988, 11.122], [1.41, 1.772, 5.542], [3.814, 4.118, 9.826], [2.364, 9.515, 6.067], [7.235, 5.285, 6.196], [2.06, 9.238, 16.188], [4.882, 3.518, 10.904], [0.486, 7.838, 9.61], [0.709, 4.346, 13.014], [4.828, 6.756, 10.62], [4.112, 3.984, 8.258], [5.928, 7.349, 8.206], [10.37, 1.303, 5.858], [6.436, 6.253, 10.303], [0.556, 3.046, 11.982], [1.483, 3.366, 7.551], [6.822, 9.994, 13.686], [1.98, 0.555, 14.314], [1.376, 3.859, 14.419], [3.764, 5.738, 9.956], [8.346, 4.826, 5.08], [0.185, 1.55, 19.438], [3.478, 5.414, 24.11], [10.477, 0.163, 24.107], [4.792, 5.379, 17.838], [6.977, 7.941, 23.92], [3.449, 8.192, 19.326], [1.451, 6.378, 17.316], [3.473, 0.158, 21.694], [2.084, 3.897, 18.825], [7.468, 9.42, 21.23], [7.797, 2.549, 20.403], [10.478, 3.94, 25.496], [1.72, 6.614, 22.248], [8.726, 2.646, 25.867], [4.984, 3.492, 19.747], [1.728, 1.277, 24.389], [10.301, 3.601, 21.357], [5.227, 7.899, 25.875], [3.478, 3.939, 25.492], [7.911, 1.904, 14.043], [5.23, 1.276, 24.39], [2.155, 9.111, 21.714], [7.204, 4.576, 18.698], [5.213, 2.294, 17.301], [3.476, 2.688, 23.906], [6.73, 2.468, 18.618], [5.136, 6.55, 22.153], [1.732, 5.086, 25.926], [3.478, 0.161, 24.104], [8.728, 6.532, 24.407], [1.727, 2.646, 25.86], [4.83, 9.096, 21.477], [8.724, 4.32, 20.453], [8.728, 10.343, 25.923], [10.479, 5.416, 24.114], [6.939, 7.621, 21.745], [10.477, 9.196, 25.502], [5.083, 9.405, 19.243], [8.706, 1.223, 22.344], [5.228, 2.645, 25.862], [10.47, 2.692, 23.908], [6.998, 0.807, 21.434], [5.228, 5.085, 25.925], [0.161, 8.16, 21.782], [10.469, 7.943, 23.921], [8.725, 7.9, 25.882], [1.83, 1.361, 22.176], [6.976, 2.689, 23.907], [6.172, 7.513, 19.635], [8.727, 1.279, 24.392], [3.883, 3.664, 18.016], [5.23, 6.528, 24.403], [6.979, 3.938, 25.495], [6.4, 0.607, 19.46], [5.187, 1.208, 22.25], [8.865, 7.129, 22.19], [1.364, 5.846, 19.124], [3.478, 9.194, 25.499], [6.98, 5.414, 24.112], [1.729, 10.342, 25.92], [10.445, 1.49, 21.338], [5.227, 10.341, 25.921], [1.725, 7.9, 25.874], [8.73, 5.087, 25.927], [5.55, 5.472, 19.827], [3.423, 7.522, 21.397], [6.978, 9.194, 25.501], [10.278, 9.934, 21.118], [1.728, 6.529, 24.404], [6.979, 0.161, 24.107], [3.476, 7.939, 23.918], [7.252, 5.569, 21.038], [8.328, 6.946, 18.108], [2.51, 3.937, 21.825], [0.403, 7.457, 19.898], [1.321, 9.824, 18.802], [3.628, 0.376, 19.762], [3.784, 7.42, 16.618], [2.466, 7.779, 13.414], [9.933, 5.064, 19.006], [8.072, 2.288, 17.2], [1.851, 5.398, 12.404], [8.223, 6.727, 15.597], [3.252, 3.364, 16.044], [9.773, 4.893, 13.401], [0.168, 2.917, 17.356], [4.272, 0.61, 15.498], [7.583, 7.531, 13.294], [8.289, 0.062, 15.938], [1.945, 9.934, 12.053], [8.247, 4.026, 11.5], [7.295, 4.114, 15.474], [3.436, 5.542, 14.45], [4.538, 8.282, 10.237], [0.348, 6.954, 15.068], [3.386, 5.802, 20.203]]}, "structure_after_r2SCAN": {"cell_angstrom": [10.5, 10.5, 31.0], "elements": "O Si Si Si O O O Si O O O Si Si O Si O Si Si Si O Si O O Si O O O Si Si O O O O O Si O O Si O O Si O O O O Si O O Si O O O O Si O Si O O O Si Si O O Si O O O O O O O O O O O O O O O Hf O O O Hf O O O Hf O O Hf O Hf O O O O Hf O O O Hf O O Hf O O Hf Hf Hf O O O Hf O Hf O O O O O Hf Hf Hf Hf O O O Hf Hf O O Hf O O O Hf Hf Hf O Hf O O O Ba Ba O Ba O Ba O O O O O O O Ba Ba Ba Ba Ba Ba Ba O O Ba O", "tags": "001111000001101110010001101001100011101001111100110101001111100011011110122121111112121212212111211222211221211221212212121221111222122211212221111111111111111111111111", "positions_angstrom": [[3.377, 3.662, 5.75], [4.443, 4.417, 6.734], [7.213, 6.678, 8.851], [5.296, 3.232, 12.515], [6.01, 9.58, 17.042], [8.471, 7.637, 9.015], [4.053, 10.207, 8.198], [3.452, 9.07, 7.196], [10.32, 10.194, 5.563], [0.429, 7.787, 6.847], [9.6, 4.135, 7.061], [1.415, 10.054, 15.364], [4.769, 9.88, 9.768], [0.727, 4.237, 5.106], [3.252, 3.942, 14.609], [5.863, 1.714, 12.727], [9.512, 7.681, 10.269], [1.226, 7.245, 8.195], [0.24, 4.218, 8.18], [4.626, 6.496, 12.2], [5.361, 7.169, 6.678], [0.87, 9.965, 8.018], [9.397, 2.346, 5.073], [7.964, 10.245, 10.378], [0.748, 1.274, 9.94], [4.699, 8.564, 6.291], [7.991, 0.932, 11.476], [9.644, 3.925, 5.474], [10.428, 0.563, 8.693], [10.733, 9.284, 14.472], [8.963, 0.129, 9.168], [4.219, 6.012, 6.611], [7.773, 5.666, 7.706], [6.551, 6.678, 5.686], [1.019, 2.806, 10.454], [6.33, 4.291, 13.09], [10.352, 3.657, 9.635], [0.819, 9.331, 6.518], [3.891, 3.158, 13.346], [2.749, 7.837, 8.033], [1.814, 3.294, 5.953], [6.463, 9.991, 9.802], [2.466, 3.371, 10.147], [0.647, 0.359, 16.549], [9.367, 6.486, 11.271], [3.204, 6.331, 12.997], [6.019, 4.172, 6.341], [0.948, 5.666, 8.291], [7.36, 1.064, 13.025], [3.986, 0.253, 10.798], [9.992, 1.498, 7.44], [8.88, 9.022, 11.057], [1.41, 1.772, 5.542], [3.871, 4.114, 9.846], [2.364, 9.515, 6.067], [7.235, 5.285, 6.196], [2.41, 8.98, 16.112], [4.963, 3.521, 10.899], [0.51, 7.851, 9.583], [0.909, 4.314, 13.067], [4.906, 6.749, 10.62], [4.112, 3.984, 8.258], [5.928, 7.349, 8.206], [10.37, 1.303, 5.858], [6.487, 6.235, 10.276], [0.664, 3.038, 12.012], [1.483, 3.366, 7.551], [7.144, 10.14, 13.743], [2.352, 0.484, 14.407], [1.626, 3.799, 14.453], [3.824, 5.737, 9.955], [8.346, 4.826, 5.08], [1.021, 1.575, 19.362], [4.477, 5.484, 23.946], [11.476, 0.233, 23.943], [5.618, 5.405, 17.541], [7.976, 8.011, 23.756], [4.316, 8.281, 19.119], [2.483, 6.168, 17.259], [4.445, 0.205, 21.559], [2.907, 3.832, 18.863], [8.467, 9.412, 20.95], [8.577, 2.622, 20.244], [11.477, 4.01, 25.332], [2.699, 6.653, 22.06], [9.725, 2.716, 25.703], [5.797, 3.588, 19.537], [2.726, 1.346, 24.226], [11.178, 3.688, 21.191], [6.226, 7.968, 25.711], [4.477, 4.008, 25.328], [8.249, 2.081, 13.873], [6.228, 1.346, 24.226], [3.133, 9.15, 21.551], [8.006, 4.636, 18.485], [5.935, 2.402, 17.1], [4.475, 2.757, 23.742], [7.449, 2.554, 18.507], [6.103, 6.618, 21.982], [2.73, 5.156, 25.762], [4.476, 0.23, 23.94], [9.726, 6.602, 24.243], [2.726, 2.716, 25.696], [5.799, 9.154, 21.251], [9.606, 4.337, 20.269], [9.727, 10.413, 25.76], [11.477, 5.486, 23.95], [7.902, 7.673, 21.611], [11.475, 9.266, 25.338], [5.919, 9.497, 19.023], [9.64, 1.284, 22.156], [6.226, 2.715, 25.698], [11.469, 2.761, 23.744], [7.97, 0.804, 21.222], [6.227, 5.155, 25.761], [1.134, 8.18, 21.651], [11.467, 8.013, 23.757], [9.724, 7.97, 25.718], [2.83, 1.437, 22.02], [7.975, 2.759, 23.743], [6.987, 7.599, 19.353], [9.726, 1.349, 24.228], [4.622, 3.746, 17.859], [6.229, 6.598, 24.239], [7.978, 4.008, 25.331], [7.33, 0.621, 19.218], [6.19, 1.232, 22.064], [9.834, 7.171, 22.06], [2.224, 5.778, 19.075], [4.476, 9.264, 25.335], [7.978, 5.484, 23.948], [2.728, 10.411, 25.756], [11.415, 1.55, 21.263], [6.225, 10.411, 25.757], [2.724, 7.97, 25.71], [9.728, 5.157, 25.764], [6.468, 5.586, 19.53], [4.393, 7.574, 21.21], [7.977, 9.264, 25.337], [11.273, 9.98, 21.049], [2.727, 6.599, 24.24], [7.977, 0.231, 23.943], [4.474, 8.009, 23.754], [8.231, 5.759, 20.718], [9.322, 7.236, 18.286], [3.582, 3.982, 21.675], [1.272, 7.47, 19.736], [2.145, 9.855, 18.751], [4.528, 0.457, 19.62], [4.554, 7.49, 16.497], [2.552, 7.727, 13.282], [10.776, 5.073, 18.802], [8.789, 2.433, 17.068], [2.056, 5.289, 12.38], [8.915, 6.836, 15.835], [3.642, 3.333, 16.016], [10.024, 4.945, 13.494], [0.914, 2.832, 17.269], [4.78, 0.73, 15.323], [8.587, 7.876, 13.591], [8.618, 0.204, 16.009], [2.009, 9.955, 12.136], [8.389, 4.096, 11.658], [7.861, 4.357, 15.564], [3.604, 5.549, 14.426], [4.59, 8.274, 10.227], [0.976, 6.847, 15.337], [4.312, 5.88, 19.982]]}, "run_times": ["melt and quench of 2 cells with the learned potential PET-MAD, 64 runs (168 atoms): 2,013 to 5,289 s each on 4 vCPUs (AMD EPYC, Intel Xeon).", "r²SCAN relaxation, 127 runs (168 atoms): 137 to 1,746 s each on 16 vCPUs (AMD EPYC, Intel Xeon).", "HSE06 single point, 4 runs (168 atoms): 495 to 1,125 s each on 16 vCPUs (AMD EPYC, Intel Xeon).", "r²SCAN relaxation (168 atoms): 643 s on 16 vCPUs (AMD EPYC)."]}